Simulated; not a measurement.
{"formula": "Y2Te", "space_group": "C2/m", "property": "orbital make-up of the electronic states", "method": {"name": "r²SCAN+rVV10, with Löwdin's projections of the states", "program": "our DFT code", "known_error": "In our tests on 61 crystals, our DFT code and VASP agreed within 0.05 eV on a centre and 1 point on a share nine times in ten, but another choice of orbitals often changes a share by 10 to 60% of itself, and typically moves a centre by 0.1 eV, or by 0.3 for an early metal's d and 0.7 for a metal's p."}, "notes": ["Our DFT code projects the states on free atoms' orbitals, made orthogonal by Löwdin's method, and our own script averages over energy, so counts and shares are approximate.", "A shell's centre is the mean energy of the middle 80% of its filled states, over all its element's atoms, and its marks are the means around their 10% and 90% points. Its count includes its share of the bonds, so a formally empty shell has one too.", "Energies are from the Fermi level, and states are counted down to −17 eV. A shell may have gaps between its marks, so its centre is a mean and needn't be a level. Weight in a distant band can pull a mark far out, and the centre too.", "Densities of states are of both spins, and are converged to about 5%, except beside narrow peaks and in dips. Those at the Fermi level are averaged over about 0.1 eV, so beside a steep edge they take in its tail.", "The rest of the states lies in shells that aren't named, such as most elements' outer s, or in no orbital, as between the atoms. Most metals' empty p shells aren't projected on, so their neighbours' counts and shares take in part of that weight.", "The d shell of Y is wide enough to take in part of the neighbours' states, so its weight in the filled states and at the Fermi level can be too high.", "These states are calculated without spin–orbit coupling, which would split Te 5p.", "The remaining notes are on the crystal's structure and ground state.", "r²SCAN+rVV10 can give a metal moments that are too large, or that the real one lacks, and can choose the wrong order."], "caution": "The crystal's structure or ground state is in some doubt; see the notes after the results.", "structure": {"cell": {"a": 14.874, "b": 3.969, "c": 6.361, "beta": 111.37}, "sites": [["Y", "4i", 0.0048, 0, 0.2579], ["Y", "4i", 0.3107, 0, 0.3341], ["Te", "4i", 0.3593, 0, 0.8843]], "relaxed_in": "r²SCAN+rVV10", "starting_structure": "a calculated one from the Alexandria database"}, "values": {"filled_shells": {"Y 4d": {"electrons_per_atom": 2.2, "centre_eV": -1.78, "lower_mark_eV": -6.4, "upper_mark_eV": -0.3}, "Te 5s": {"electrons_per_atom": 1.6, "centre_eV": -12.59, "lower_mark_eV": -13.0, "upper_mark_eV": -11.7}, "Te 5p": {"electrons_per_atom": 4.4, "centre_eV": -4.35, "lower_mark_eV": -5.5, "upper_mark_eV": -2.8}}, "states_at_the_fermi_level_per_eV_per_atom": 0.63, "mean_states_per_eV_per_atom_in_ranges_from_the_fermi_level": {"−1.5 to 0 eV": 0.79, "−0.3 to 0 eV": 0.44, "0 to 0.3 eV": 0.71, "0 to 1.5 eV": 0.77}, "shares_at_the_fermi_level_percent": {"Y 4d": 82, "Te 5p": 5, "Te 5s": 1, "the rest": 13}, "states_at_the_fermi_level_per_eV_per_atom_of_its_element": {"Y 4d": 0.77, "Te 5s": 0.012, "Te 5p": 0.086}}, "ground_state": {"method": "r²SCAN+rVV10", "program": "our DFT code", "energy_above_hull_meV_per_atom": 41, "magnetic_order": "antiferromagnetic"}, "notes_on_the_results": {"notes": ["Within 1.5 eV of the Fermi level the density of states, per eV and atom and averaged over about 0.1 eV, is highest (1.31) at −0.70 eV. It stays above half of that from −1.08 to −0.38 eV. Within 1.5 eV of the Fermi level it is lowest (0.33) at −0.25 eV.", "The remaining notes are on the crystal's structure and ground state.", "Another structure of this formula, one built by analogy with a form of Dy₂Te, in space group Pnma, lies 40 meV per atom below the crystal."]}, "run_times": {"this_property": ["Our DFT code, r²SCAN+rVV10 single point with density of states, 2 runs (12 atoms, 9×9×9 k-mesh, 17×17×17 k-mesh for the density of states, spin-polarised): 4.8 to 5.5 min each on 16 vCPUs (AMD EPYC)."]}}